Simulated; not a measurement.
{"formula": "Ti5MnIr6", "space_group": "P2/m", "property": "Mössbauer parameters", "of": {"nucleus": "193Ir"}, "method": {"name": "r²SCAN", "program": "dft", "known_error": "These runs use the DFT code's usual PAW data, as the ground state did."}, "notes": ["The hyperfine field rests on the calculated magnetic order, leaves out its orbital and dipolar parts, which can be as large, and isn't given as a value. It has hardly been tested at this nucleus, and may be several times off.", "Spin–orbit coupling is left out, which can move the gradients at and beside Ir. In our tests it moved some heavy elements' by next to nothing, and Bi's in Bi₂Se₃ by over half.", "The gradients are those of the magnetic state, whose order, uneven filling of the orbitals or slight distortion can give a site a gradient or an asymmetry that the structure's symmetry forbids.", "The remaining notes are on the crystal's structure and ground state.", "r²SCAN can give a metal moments that are too large, or that the real one lacks, and can choose the wrong order."], "structure": {"cell": {"a": 4.51, "b": 5.862, "c": 6.799, "beta": 100.19}, "sites": [["Ti", "1a", 0, 0, 0], ["Ti", "2m", 0.3121, 0, 0.6702], ["Ti", "2n", 0.3096, 0.5, 0.6783], ["Mn", "1b", 0, 0.5, 0], ["Ir", "2j", 0.5, 0.2485, 0], ["Ir", "4o", 0.1956, 0.2511, 0.3456]], "relaxed_in": "r²SCAN", "starting_structure": "a calculated one from the Alexandria database"}, "values": {"sites": {"Ir1": {"isomer_shift_mm_per_s": 1.24, "quadrupole_splitting_mm_per_s": 1.93, "Vzz_1e21_V_per_m2": 12.5, "asymmetry": 0.06, "Vzz_axis": "at 39° to its shortest bond (to Ti)", "contact_hyperfine_field_T": null}, "Ir2": {"isomer_shift_mm_per_s": 1.12, "quadrupole_splitting_mm_per_s": 0.66, "Vzz_1e21_V_per_m2": 4.17, "asymmetry": 0.42, "Vzz_axis": "at 58° to its shortest bond (to Ti)", "contact_hyperfine_field_T": null}}, "mean_isomer_shift_mm_per_s": 1.16}, "ground_state": {"method": "r²SCAN", "program": "dft", "energy_above_hull_meV_per_atom": 7, "magnetic_order": "antiferromagnetic"}, "notes_on_the_results": {"notes": ["The parameters are for atoms at rest. Velocities are for the γ ray of 73 keV. The splitting has the sign of eQVzz, for the ground level's tabulated quadrupole moment Q of +751 mb (Stone, IAEA, INDC(NDS)-0833, 2021). A site's number counts its element's sites in the structure's order.", "At Ir1 the calculation gives a contact hyperfine field of zero.", "At Ir2 the calculation gives a contact hyperfine field of size 17.4 T.", "By Löwdin's projections in the DFT code, Ir1's d orbitals hold 8.05 electrons, and dxy + dx²−y² − (dxz + dyz)/2 − dz² is −0.07, with z along the axis of Vzz; Ir2's d orbitals hold 8.00 electrons, and dxy + dx²−y² − (dxz + dyz)/2 − dz² is −0.07, with z along the axis of Vzz. These counts move charge from anions to cations, so they compare only between sites with like neighbours, and to about 0.03 electron. A positive imbalance makes Vzz more positive, but uneven p orbitals, which aren't counted, often outweigh it.", "The isomer shift is against Ir metal, from the density at the nucleus by a straight line that is fitted to the measured shifts of 7 sites. So few sites make the known error itself unsure, and five of them are complex ions, which we calculated in salts of our own choice."]}, "run_times": {"this_property": ["r²SCAN single point with electric field gradients (24 atoms, 560 k-points, spin-polarised): 7.1 min on 16 vCPUs (Intel Xeon).", "r²SCAN single point with electric field gradients on a coarser k-mesh as a check (24 atoms, 270 k-points, spin-polarised): 4.0 min on 16 vCPUs (Intel Xeon).", "r²SCAN single point (24 atoms, 270 k-points, spin-polarised): 80 s on 16 vCPUs (AMD EPYC).", "Together these used 3.3 vCPU-hours."]}}